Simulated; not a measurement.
{"formula": "Na3Fe3(PO4)4", "space_group": "C2/c", "property": "Bader charges", "method": {"name": "r²SCAN+U (U = 2.5 eV on Fe), with Bader's analysis of the density", "program": "our DFT code", "known_error": "In our tests on over 100 crystals, our DFT code's and VASP's mean charges of an element differed by 0.01 e in the median, and by about 0.3 e at most, in perchlorates, where our DFT code's match a calculation with all the electrons."}, "notes": ["Sites are numbered by element in the order of the structure's list, and are given only where an element's atoms differ by 0.05 e or more.", "A Bader charge is not an oxidation state: in a salt it's usually smaller, and in an alloy it also counts how the atoms share the space.", "Our own script averages the atoms' charges, and gives any maximum of the density on a bond between two like atoms of a non-metal or metalloid to those atoms.", "The remaining notes are on the crystal's structure and ground state.", "A non-collinear magnetic order, of which none was calculated, may be lower.", "In our tests on oxides, the gap in r²SCAN with a U missed measured ones by 0.5 eV on average, and was about as often too wide as too narrow.", "r²SCAN+U can choose the wrong magnetic order, or give one to a crystal that really has none."], "structure": {"cell": {"a": 19.561, "b": 6.408, "c": 10.613, "beta": 91.73}, "sites": [["Na", "4e", 0, 0.6276, 0.25], ["Na", "8f", 0.0829, 0.1375, 0.471], ["Fe", "4c", 0.25, 0.25, 0], ["Fe", "8f", 0.156, 0.4754, 0.2479], ["P", "8f", 0.0867, 0.3399, 0.9905], ["P", "8f", 0.2019, 0.0214, 0.7425], ["O", "8f", 0.0249, 0.2088, 0.9581], ["O", "8f", 0.0832, 0.4549, 0.1187], ["O", "8f", 0.0948, 0.4881, 0.3878], ["O", "8f", 0.1513, 0.2008, 0.9934], ["O", "8f", 0.1577, 0.2116, 0.7136], ["O", "8f", 0.1574, 0.1644, 0.2744], ["O", "8f", 0.2436, 0.4433, 0.1467], ["O", "8f", 0.2463, 0.4805, 0.8647]], "relaxed_in": "r²SCAN+U (U = 2.5 eV on Fe)", "starting_structure": "a measured one from the Crystallography Open Database"}, "values": {"mean_charges_e": {"Na": 0.91, "Fe": 2.02, "P": 3.87, "O": -1.52}, "charges_of_unlike_sites_e": {"O1": -1.59, "O2": -1.51, "O3": -1.51, "O4": -1.52, "O5": -1.53, "O6": -1.52, "O7": -1.48, "O8": -1.49}, "mean_basin_volumes_Å3": {"Na": 9.4, "Fe": 7.6, "P": 2.8, "O": 15.7}}, "ground_state": {"method": "r²SCAN+U", "program": "our DFT code", "energy_above_hull_meV_per_atom": 0, "magnetic_order": "antiferromagnetic"}, "notes_on_the_results": {"notes": ["The basins leave out 6% of the cell, where the density is under 0.001 electrons per bohr³."]}, "run_times": {"this_property": ["Our DFT code, r²SCAN+U single point with Bader charges (104 atoms, 36 k-points, spin-polarised): 6.0 min on 32 vCPUs (AMD EPYC)."]}}